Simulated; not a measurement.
{"formula": "La2YSbO7", "space_group": "Imma", "property": "Seebeck coefficient against doping and temperature", "of": {"carriers": "holes"}, "method": {"name": "Boltzmann equation at a constant relaxation time, on HSE06's bands with spin–orbit coupling, as our own script fitted them to its levels and r²SCAN's", "program": "The DFT code and BoltzTraP2 26.3.1", "known_error": "In our only tests with gaps over 1 eV in r²SCAN, on three oxides and TiCoSb, whose gaps reach 2.2 eV, it fell short of all 14 measured coefficients, typically by a third."}, "notes": ["BoltzTraP2 interpolated the bands from 110 k-points that symmetry leaves distinct, and misses further points near the edges by about 2 meV.", "Each mass is that of one parabolic band with as many holes and the same conductivity or Seebeck coefficient.", "The values without an axis are for grains of all orientations side by side.", "While one sign of carrier conducts, the coefficient depends on how the relaxation time changes with energy, and not on its length. The second set of values has scattering in proportion to the density of states, which in doped crystals missed measurements by more, nearly always falling short, and sometimes had the wrong sign.", "The highest power factor is sought among the dopings of 10¹⁷ to 10²¹ per cm³ that give the coefficient the carriers' own sign, and leave the Fermi level within 0.5 eV of the gap.", "Doping only moves the Fermi level in the static crystal's bands, which is crude at 10²¹ per cm³. Phonon drag and polarons are left out, and whether the crystal can be so doped or so heated isn't calculated.", "The remaining notes are on the crystal's structure and ground state.", "The gap in r²SCAN is typically 20 to 30% too narrow, by our tests."], "structure": {"cell": {"a": 7.644, "b": 7.741, "c": 10.881}, "sites": [["La", "4a", 0, 0, 0], ["La", "4c", 0.25, 0.25, 0.25], ["Y", "4d", 0.25, 0.25, 0.75], ["Sb", "4b", 0, 0, 0.5], ["O", "4e", 0, 0.25, 0.1296], ["O", "4e", 0, 0.25, 0.4436], ["O", "4e", 0, 0.25, 0.857], ["O", "16j", 0.1899, 0.0252, 0.6231]], "relaxed_in": "r²SCAN", "starting_structure": "a guess, made by putting other elements into another crystal's structure, and relaxing or resizing it with learned potentials"}, "values": {"net_doping_per_cm3": [1e+18, 1e+19, 1e+20, 1e+21], "seebeck_coefficient_microvolt_per_K": {"300 K": [556, 359, 176, 48], "600 K": [649, 451, 257, 87], "900 K": [705, 506, 310, 128]}, "seebeck_coefficient_with_scattering_by_density_of_states_microvolt_per_K": {"300 K": [494, 298, 121, -4], "600 K": [585, 387, 194, 26], "900 K": [642, 444, 247, 63]}, "seebeck_coefficient_by_axis_microvolt_per_K": {"a": {"300 K": [561, 364, 181, 58], "600 K": [657, 459, 265, 91], "900 K": [706, 507, 310, 122]}, "b": {"300 K": [543, 346, 161, 11], "600 K": [626, 428, 234, 65], "900 K": [693, 495, 300, 133]}, "c": {"300 K": [552, 355, 170, 20], "600 K": [640, 442, 248, 90], "900 K": [715, 517, 323, 160]}}, "conductivity_over_relaxation_time_1e18_per_ohm_m_s": {"300 K": [0.02, 0.2, 1.9, 14], "600 K": [0.016, 0.16, 1.5, 11], "900 K": [0.011, 0.11, 1.1, 7.9]}, "conductivity_over_relaxation_time_by_axis_1e18_per_ohm_m_s": {"a": {"300 K": [0.04, 0.4, 3.9, 31], "600 K": [0.034, 0.33, 3.3, 24], "900 K": [0.024, 0.24, 2.3, 17]}, "b": {"300 K": [0.013, 0.13, 1.2, 5.8], "600 K": [0.0087, 0.087, 0.81, 4.4], "900 K": [0.0055, 0.055, 0.52, 3.5]}, "c": {"300 K": [0.0077, 0.077, 0.73, 4.2], "600 K": [0.0057, 0.057, 0.54, 3.4], "900 K": [0.0039, 0.039, 0.38, 2.8]}}, "fermi_level_below_the_valence_band_top_eV": {"300 K": [-0.1, -0.04, 0.03, 0.18], "600 K": [-0.27, -0.15, -0.02, 0.15], "900 K": [-0.47, -0.29, -0.11, 0.1]}, "conductivity_mass_in_electron_masses": {"300 K": [1.4, 1.4, 1.4, 2.1], "600 K": [1.8, 1.8, 1.8, 2.6], "900 K": [2.5, 2.6, 2.6, 3.6]}, "seebeck_mass_in_electron_masses": {"300 K": [1.6, 1.6, 1.7, 1.6], "600 K": [1.7, 1.7, 1.7, 1.5], "900 K": [1.7, 1.7, 1.7, 1.6]}, "highest_power_factor_over_relaxation_time_1e10_W_per_m_K2_s": {"300 K": 6.3, "600 K": 12, "900 K": 15}, "doping_at_that_power_factor_per_cm3": {"300 K": 2e+20, "600 K": 3e+20, "900 K": 5e+20}, "seebeck_coefficient_at_that_power_factor_microvolt_per_K": {"300 K": 139, "600 K": 170, "900 K": 185}, "gap_of_these_bands_eV": 4.53}, "ground_state": {"method": "r²SCAN", "program": "dft", "energy_above_hull_meV_per_atom": 0, "magnetic_order": "none"}, "notes_on_the_results": {"notes": ["The bands are r²SCAN's, corrected by a fit to HSE06's own levels at 36 k-points. Near the edges the fit misses a point that is left out of it by about 6 meV, on average.", "The bands have a gap of 4.53 eV, against a gap of 3.55 eV in r²SCAN with spin–orbit coupling. HSE06 places f bands only roughly, so these results would be unreliable if the narrow f bands of La lay near a band edge, which this calculation doesn't tell.", "Within 0.3 eV of their top, the valence bands have maxima at the zone-boundary point k = (0, 0, 1) (one valley). Here k is in the reciprocal axes of the conventional cell. Valleys with a barrier of under 15 meV between them count as one."]}, "run_times": {"this_property": ["r²SCAN+SOC single point with band energies, 5 runs (22 atoms, 3×3×3 k-mesh): from 13 s (bands at 6 k-points) to 42 s (bands at 46 k-points) on 16 vCPUs (AMD EPYC), summing to 2.5 min.", "Gaussian-process model of a hybrid's correction to the bands, 3 runs: 1 to 2 s each on 4 vCPUs, summing to 5 s.", "HSE06+SOC single point with band energies, 4 runs (22 atoms, 16 k-points, light settings): from 69 s (bands at 6 k-points) to 1.9 min (bands at 9 k-points) on 32 vCPUs (AMD EPYC), summing to 5.8 min.", "BoltzTraP2, band interpolation and Boltzmann transport (22 atoms, 16 bands, 110 irreducible k-points): 7 s on 4 vCPUs (AMD EPYC).", "BoltzTraP2, band interpolation and search for valleys (22 atoms, 16 bands, 110 irreducible k-points): 3 s on 4 vCPUs (AMD EPYC).", "Together these used 3.8 vCPU-hours."]}}